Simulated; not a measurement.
{"formula": "Y6MgSn2S14", "space_group": "P3", "property": "electric field gradients and quadrupole couplings", "method": {"name": "r²SCAN", "program": "dft", "known_error": "In our tests on 74 crystals, 83 quadrupole couplings of various elements lay typically 10% from the measured ones, and within 25% four times in five, though small ones can be far off."}, "notes": ["The gradients are for atoms at rest. Vzz is the tensor's principal value of largest size. A coupling is the size of eQVzz/h, for the isotope's tabulated quadrupole moment Q (Stone, IAEA, INDC(NDS)-0833, 2021). A site's number counts its element's sites in the structure's order.", "Spin–orbit coupling is left out, which can move the gradients at and beside Sn. In our tests it moved some heavy elements' by next to nothing, and Bi's in Bi₂Se₃ by over half.", "The remaining notes are on the crystal's structure and ground state.", "The gap in r²SCAN is typically 20 to 30% too narrow, by our tests."], "caution": "The crystal's structure or ground state is in some doubt; see the notes after the results.", "structure": {"cell": {"a": 9.714, "c": 6.223}, "sites": [["Y", "3d", 0.1532, 0.3578, 0], ["Y", "3d", 0.3642, 0.2116, 0.5122], ["Mg", "1a", 0, 0, 0.3326], ["Sn", "1b", "1/3", "2/3", 0.4379], ["Sn", "1c", "2/3", "1/3", 0.9498], ["S", "1b", "1/3", "2/3", 0.8203], ["S", "1c", "2/3", "1/3", 0.3303], ["S", "3d", 0.1104, 0.2507, 0.583], ["S", "3d", 0.0822, 0.5603, 0.2584], ["S", "3d", 0.2504, 0.1381, 0.105], ["S", "3d", 0.5193, 0.0821, 0.7695]], "relaxed_in": "r²SCAN", "starting_structure": "a guess, made by putting other elements into a known structure and scaling its cell"}, "values": {"sites": {"Y1": {"Vzz_1e21_V_per_m2": -5.45, "asymmetry": 0.12}, "Y2": {"Vzz_1e21_V_per_m2": -6.15, "asymmetry": 0.09}, "Mg": {"Vzz_1e21_V_per_m2": 0.037, "asymmetry": 0.0, "Vzz_axis": "along c", "isotope": "25Mg", "quadrupole_coupling_size_MHz": 0.177, "highest_NQR_line_MHz": 0.053}, "Sn1": {"Vzz_1e21_V_per_m2": -2.93, "asymmetry": 0.0}, "Sn2": {"Vzz_1e21_V_per_m2": -3.89, "asymmetry": 0.0}, "S1": {"Vzz_1e21_V_per_m2": 13.5, "asymmetry": 0.0, "isotope": "33S", "quadrupole_coupling_size_MHz": 22.7, "highest_NQR_line_MHz": 11.4}, "S2": {"Vzz_1e21_V_per_m2": 14.1, "asymmetry": 0.0, "isotope": "33S", "quadrupole_coupling_size_MHz": 23.7, "highest_NQR_line_MHz": 11.9}, "S3": {"Vzz_1e21_V_per_m2": -3.69, "asymmetry": 0.63, "isotope": "33S", "quadrupole_coupling_size_MHz": 6.19, "highest_NQR_line_MHz": 3.29}, "S4": {"Vzz_1e21_V_per_m2": 11.0, "asymmetry": 0.11, "isotope": "33S", "quadrupole_coupling_size_MHz": 18.5, "highest_NQR_line_MHz": 9.26}, "S5": {"Vzz_1e21_V_per_m2": -2.28, "asymmetry": 0.37, "isotope": "33S", "quadrupole_coupling_size_MHz": 3.82, "highest_NQR_line_MHz": 1.95}, "S6": {"Vzz_1e21_V_per_m2": 11.4, "asymmetry": 0.13, "isotope": "33S", "quadrupole_coupling_size_MHz": 19.1, "highest_NQR_line_MHz": 9.56}}}, "ground_state": {"method": "r²SCAN", "program": "dft", "energy_above_hull_meV_per_atom": 31, "magnetic_order": "none"}, "notes_on_the_results": {"notes": ["The remaining notes are on the crystal's structure and ground state.", "The crystal's relaxation moved far from the starting structure."]}, "run_times": {"this_property": ["r²SCAN single point with electric field gradients (23 atoms, 96 k-points): 12 s on 16 vCPUs (AMD EPYC)."]}}